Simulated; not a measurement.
{"formula": "PdSn4", "space_group": "Ccce", "property": "Mössbauer parameters", "of": {"nucleus": "119Sn"}, "method": {"name": "r²SCAN", "program": "dft", "known_error": "In our tests its isomer shifts missed 27 measured ones by 0.12 mm/s on average, and its splittings were typically a quarter off, and too large for tin(II)."}, "notes": ["The parameters are for atoms at rest. The splitting has the sign of eQVzz, for the excited nucleus's tabulated quadrupole moment Q of −132 mb (Stone, IAEA, INDC(NDS)-0833, 2021).", "The isomer shift is against CaSnO₃ or SnO₂, from the density at the nucleus by a straight line that is fitted to measured shifts. How well it ranks similar crystals hasn't been tested.", "Spin–orbit coupling is left out, which can move the gradients at and beside Sn. In our tests it moved some heavy elements' by next to nothing, and Bi's in Bi₂Se₃ by over half.", "The remaining notes are on the crystal's structure and ground state.", "r²SCAN puts grey tin, the reference for Sn, about 0.1 eV per atom too far below white tin, the metal (against the real difference in Mehl et al., arXiv:2010.07168). So a metal's formation energy can be about 0.1 eV too high for each Sn atom, as our fit to measured intermetallics also finds, with a wide scatter. That changes its energy above the hull only where elemental Sn is a competing phase."], "values": {"sites": {"Sn": {"isomer_shift_mm_per_s": 2.49, "quadrupole_splitting_mm_per_s": 0.35, "Vzz_1e21_V_per_m2": -4.09, "asymmetry": 0.39, "Vzz_axis": "at 51° to its shortest bond (to Pd)"}}}, "structure": {"origin_choice": 2, "cell": {"a": 6.478, "b": 11.571, "c": 6.442}, "sites": [["Pd", "4a", 0, 0.25, 0.25], ["Sn", "16i", 0.1711, 0.1243, 0.5808]], "relaxed_in": "r²SCAN", "starting_structure": "a measured one from the Crystallography Open Database"}, "ground_state": {"method": "r²SCAN", "program": "dft", "energy_above_hull_meV_per_atom": 55, "magnetic_order": "none"}, "notes_on_the_results": {"notes": ["By Löwdin's projections, Sn's valence shell holds 1.57 s and 2.42 p electrons, of which the p orbital along the axis of Vzz holds 0.85 electrons, and the two across it 0.79 each on average. These counts move charge from anions to cations, so they compare only between sites with like neighbours, and to about 0.03 electron. So small an imbalance says little about the gradient. In a few test crystals an s electron was worth about +3.6 mm/s of shift, and a p electron −0.4."]}, "run_times": {"this_property": ["r²SCAN single point with electric field gradients, 2 runs (10 atoms): 10 s (800 k-points) and 18 s (1,800 k-points) on 16 vCPUs (AMD EPYC).", "r²SCAN single point (10 atoms, 448 k-points): 8 s on 16 vCPUs (AMD EPYC).", "Together these used 9.6 vCPU-minutes."]}}